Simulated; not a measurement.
{"formula": "TbN", "space_group": "Fm-3m", "property": "relaxed structure and ground state", "method": {"name": "AM05", "program": "VASP 6.6.1", "in_general": "The crystal is relaxed with density functional theory in VASP, a plane-wave PAW code, using AM05, a GGA functional, with spin. DFT starts from a learned potential's guess (PET-MAD or PET-OMat) where that lies near the starting structure, and from the starting structure too where the guess goes far. A few collinear magnetic orders are tried wherever a moment survives, and the relaxation keeps the starting symmetry unless such an order lowers it. All this is at 0 K, for perfectly ordered crystals, without zero-point energy, spin–orbit coupling, a Hubbard U or long-range dispersion forces. VASP gives the energies, forces and stresses, and our own optimiser moves the atoms and the cell, with the stress corrected for the finite cutoff.", "caveats": ["Holding 4f in the core can leave false steps in formation energy against La and Lu, which keep it in the valence. We haven't measured them in AM05. A frozen 4f shell overstates the lanthanides' contraction. In our r²SCAN tests against measured cells, insulators' volumes were typically 2% too large with Pr or Nd and 1 to 2% too small with Dy to Tm, against 0.5% too large with Y, La or Lu.", "H₂ and N₂ may have been run in smaller boxes in this functional, which moves their energies by about 4 and 3 meV per atom.", "Our PAW files hold the 4f electrons of Tb in the core, as those of a trivalent ion, so its 4f moments and levels are left out unless a method treats that shell by name."]}, "notes": ["Tb is calculated as trivalent, with its 4f electrons held in the core, so their moment and levels are left out.", "Holding 4f in the core can leave false steps in formation energy against La and Lu, which keep it in the valence. We haven't measured them in AM05. A frozen 4f shell overstates the lanthanides' contraction. In our r²SCAN tests against measured cells, insulators' volumes were typically 2% too large with Pr or Nd and 1 to 2% too small with Dy to Tm, against 0.5% too large with Y, La or Lu."], "values": {"volume_Å3_per_atom": 14.6, "density_g_per_cm3": 9.83, "formation_energy_eV_per_atom": -1.685, "band_gap_eV": 0.0, "magnetic_order_without_4f_moments": "none"}, "structure": {"cell": {"a": 4.888}, "sites": [["Tb", "4a", 0, 0, 0], ["N", "4b", 0.5, 0.5, 0.5]], "relaxed_in": "AM05", "starting_structure": "a measured one from the Crystallography Open Database", "before_relaxation": {"space_group": "Fm-3m", "cell": {"a": 4.933}, "sites": [["Tb", "4a", 0, 0, 0], ["N", "4b", 0.5, 0.5, 0.5]]}}, "measured": ["Measured at an unlisted temperature: a = 4.933 Å (Wyckoff, Crystal Structures, volume 1, 1963; COD 9008735). The relaxed volume is 2.7% smaller."], "notes_on_the_results": {"notes": ["Relaxed TbN: space group Fm-3m, 2 atoms in the primitive cell, 14.60 Å³ per atom, 9.83 g/cm³", "Neighbours: Tb has 6 N at 2.44 Å and 12 Tb at 3.46 Å [TbN₆ octahedron]. N has 6 Tb at 2.44 Å.", "Formation energy: −1.685 eV per atom, from hcp Tb (space group P6_3/mmc) and N₂ molecules.", "Magnetism: no moments. No lower state came from starting with parallel spins. Tb's 4f moment is left out, since its 4f electrons are held in the core.", "Band gap (AM05): none, as the valence and conduction bands overlap, by at least 0.12 eV. The density of states at the Fermi level, averaged over about 0.1 eV, is 0.02 per eV per atom."]}, "run_times": {"this_calculation": ["VASP, AM05 single point, 3 runs (2 atoms, light settings): from 7 s (11×11×11 k-mesh) to 12 s (11×11×11 k-mesh, spin-polarised) on 16 vCPUs (Intel Xeon), summing to 27 s.", "The learned potential PET-OMat, finite-difference Hessian to precondition DFT's relaxation, 2 runs (2 atoms): 9 to 10 s each on 4 vCPUs (Intel Xeon).", "VASP, AM05 relaxation, 2 runs (2 atoms, 3 steps): 18 s (12×12×12 k-mesh) and 24 s (15×15×15 k-mesh) on 16 vCPUs (Intel Xeon).", "VASP, AM05 single point with band energies (2 atoms, 11×11×11 k-mesh, bands at 543 k-points): 24 s on 16 vCPUs (Intel Xeon).", "Together these used 26 vCPU-minutes."]}}